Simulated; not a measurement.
{"formula": "La2Mo3O12", "space_group": "P-42_1m", "property": "relaxed structure and formation energy", "method": {"name": "r²SCAN", "program": "dft", "known_error": "On oxides and halides in our tests, it missed measured formation enthalpies by 0.07 eV per atom and volumes by 1% on average. Its competing phases and elements may have used any of our builds. Put on one zero, their energies agreed within 0.13 meV per atom in nine of ten, but about one magnetic run in fifty ended in another state."}, "notes": ["A learned potential took the relaxation's first steps, and DFT finished it. No distortion of lower symmetry was looked for, except any that an order of spins or orbitals brings, so the crystal may be unstable against one.", "The hull is built from a list of measured and predicted phases of these elements, in the same method. Most of those were relaxed by a learned potential and then loosely by DFT, which in a few left the potential's cell as it was.", "In our tests the cohesive energies of 22 transition metals missed by 0.4 eV per atom on average, and a compound carries its elements' errors in proportion.", "A label such as Mo1 counts that element's sites, in the structure's order.", "The formation energy is relative to double hcp La, bcc Mo and O₂ molecules.", "In a wide-gap oxide of Ti, V, Nb, Ta, Mo or W, the gap in r²SCAN is typically 0 to 15% below the measured edge of absorption, by our tests."], "values": {"formation_energy_eV_per_atom": -2.721, "energy_above_hull_meV_per_atom": 16, "cohesive_energy_eV_per_atom": 6.18, "band_gap_eV": 4.17, "gap_is_direct": true, "least_direct_gap_eV": 4.17, "density_g_per_cm3": 3.9, "volume_Å3_per_atom": 18.99, "magnetic_order": "none", "dimensions_of_bonding": 3, "is_polar": false, "nearest_neighbours_Å": {"Mo–O": 1.75, "La–O": 2.38}, "neighbours": {"La": "7 O at 2.38 to 2.56 Å", "Mo1 and Mo2": "4 O at 1.75 to 1.80 Å [MoO₄ tetrahedron]", "O1, O3 and O4": "1 Mo at 1.75 to 1.76 Å and 1 La at 2.38 to 2.46 Å", "O2": "1 Mo at 1.80 Å and 2 La at 2.56 Å"}, "shortest_distances_of_other_pairs_Å": {"La–Mo": 3.9}, "lowest_mixture_of_other_formulas": [{"formula": "La6Mo8O33", "space_group": "P2_1", "share_of_atoms": 0.691, "formation_energy_eV_per_atom": -2.785}, {"formula": "La2Mo4O15", "space_group": "P2_1/c", "share_of_atoms": 0.309, "formation_energy_eV_per_atom": -2.607}], "energy_above_that_mixture_meV_per_atom": 9}, "measured": ["Measured on La2Mo3O12 (crystalline La2Mo3O12 with isolated MoO4 tetrahedra, C2/c): band gap 3.6 eV (powder, diffuse reflectance).", "Measured on La2(MoO4)3 (C2/c): density 4.77 g/cm³ (289 K).", "Measured on La2(MoO4)3 (tetragonal): density 4.77 g/cm³ (289 K).", "Measured on La2(MoO4)3 (monoclinic, C2/c): formation enthalpy -4324 kJ/mol.", "Measured on La2Mo3O12 (C2/c): volume 15.21 Å³/atom (diffraction)."], "structure": {"cell": {"a": 7.67, "c": 10.978}, "sites": [["La", "4e", 0.1911, 0.6911, 0.262], ["Mo", "2a", 0, 0, 0], ["Mo", "4e", 0.2101, 0.7101, 0.6447], ["O", "4e", 0.1984, 0.6984, 0.4854], ["O", "4e", 0.3701, 0.8701, 0.6887], ["O", "8f", 0.0065, 0.7739, 0.7025], ["O", "8f", 0.0419, 0.8174, 0.0931]], "relaxed_in": "r²SCAN", "before_relaxation": {"source": "a guess, made by putting other elements into another crystal's structure, and relaxing or resizing it with learned potentials", "space_group": "P-42_1m", "cell": {"a": 7.661, "c": 10.975}, "sites": [["La", "4e", 0.1905, 0.6905, 0.262], ["Mo", "2a", 0, 0, 0], ["Mo", "4e", 0.2106, 0.7106, 0.6457], ["O", "4e", 0.1991, 0.6991, 0.4864], ["O", "4e", 0.3709, 0.8709, 0.6893], ["O", "8f", 0.0068, 0.7743, 0.7034], ["O", "8f", 0.0411, 0.8168, 0.0931]]}}, "notes_on_the_results": {"notes": ["Through its 7 O, La shares an edge with 1 La, and corners with 7 Mo. Through its 4 O, Mo1 shares corners with 4 La. Through its 4 O, Mo2 shares corners with 5 La.", "The crystal lies 16 meV per atom above another structure of this formula, in space group C2/c. That structure has a formation energy of −2.737 eV per atom and 15.3 Å³ per atom, and is listed with 102 atoms in its primitive cell. On its own mesh of k-points, that structure's gap is 4.0 eV in r²SCAN.", "The relaxed crystal is itself among the listed phases, one built by analogy with a form of Gd₂Mo₃O₁₂.", "No moments survive from a start with parallel spins.", "The band gap is direct, at Γ."]}, "run_times": {"relaxation_and_ground_state": ["The learned potential PET-MAD, first guess at the structure, which DFT may not use (34 atoms): 16 s on 4 vCPUs (AMD EPYC).", "r²SCAN single point, 2 runs (34 atoms): 19 s (3×3×3 k-mesh, spin-polarised) and 21 s (64 k-points) on 16 vCPUs (AMD EPYC).", "r²SCAN relaxation (34 atoms, 3×3×3 k-mesh, 6 steps): 13 s on 16 vCPUs (AMD EPYC).", "r²SCAN single point with band energies, 2 runs (34 atoms, 3×3×3 k-mesh): 16 s (bands at 13 k-points) and 35 s (bands at 30 k-points) on 16 vCPUs (AMD EPYC).", "Together these used 29 vCPU-minutes."]}}